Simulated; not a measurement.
{"formula": "ScNb2Ru5B2", "space_group": "Cmmm", "property": "optical response and colour of a metal", "method": {"name": "r²SCAN", "program": "dft", "known_error": "In our tests on 21 metals, its reflectance near 633 nm missed the measured one by 4 percentage points in the median, but by 19 to 28 in copper, TiN and AuAl₂, and in an earlier test by 38 in VN."}, "notes": ["The spectrum is that of independent particles, without local fields or spin–orbit coupling. The free electrons' damping isn't calculated, but taken as 0.1 eV. The transitions between bands are smeared by 0.1 eV, and their lifetimes, which would smooth peaks and dips, are left out.", "A reflectance is a flat surface's at normal incidence, and the colour is that of its mirror reflection in daylight. They and ε are means over polarisations. The film is free-standing and has that mean ε, and the sunlight is AM1.5G. The sphere is far smaller than the wavelength, and a value for a range is a mean over photon energy.", "The lowest plasmon is taken as the first energy at which ε₁ rises through zero with an ε₂ under 2, or under 5 if that zero is sharp. The strongest peak of energy loss can lie far higher. Over 8 eV ε₁ often grazes zero, so the plasmon can be many eV wide, and another zero could have counted. Its energy hasn't been tested against measurement."], "structure": {"cell": {"a": 13.259, "b": 13.294, "c": 3.048}, "sites": [["Sc", "4g", 0.1741, 0, 0], ["Nb", "4e", 0.25, 0.25, 0], ["Nb", "4i", 0, 0.3241, 0], ["Ru", "2c", 0.5, 0, 0.5], ["Ru", "2d", 0, 0, 0.5], ["Ru", "8q", 0.1034, 0.1812, 0.5], ["Ru", "8q", 0.173, 0.3927, 0.5], ["B", "4g", 0.3766, 0, 0], ["B", "4i", 0, 0.1195, 0]], "relaxed_in": "r²SCAN", "starting_structure": "a calculated one from the Materials Project"}, "values": {"unscreened_plasma_energy_of_free_electrons_eV": 2.92, "least_unscreened_plasma_energy_over_polarisations_eV": 2.27, "polarisation_of_plasmon_and_onset": "along c", "lowest_plasmon_eV": 23.4, "interband_onset_eV": null, "reflectance_percent": {"450 nm": 57, "550 nm": 56, "633 nm": 57, "650 nm": 56}, "permittivity_at_633_nm": {"ε1": 21, "ε2": 31}, "interband_ε2": {"0.5 eV": 26, "0.75 eV": 14, "1 eV": 16, "1.25 eV": 18, "1.5 eV": 22, "2 eV": 31, "3 eV": 30, "5 eV": 15}, "colour_CIELAB": {"L*": 80, "a*": 0, "b*": 0, "C*": 0}, "sunlight_absorbed_by_an_opaque_piece_percent": 46, "daylight_through_a_10_nm_film_percent": 13, "width_of_hyperbolic_range_eV": 0.0, "absorption_of_a_small_sphere_in_water_um2_per_um3": {"400 to 700 nm": 6.7, "700 to 1350 nm": 2.4}, "mean_interband_ε2_from_800_to_2500_nm": 18}, "ground_state": {"method": "r²SCAN", "program": "dft", "energy_above_hull_meV_per_atom": 0, "magnetic_order": "none"}, "notes_on_the_results": {"notes": ["The free electrons' plasma energy is 2.92 eV (2.5 along a, 2.3 along b and 3.8 along c). The plasmon is given for light polarised along c, where the crystal conducts best. That polarisation's ε₁ first rises through zero at 0.69 eV, but with an ε₂ of 11 that is too damped to count as a plasmon. The lowest zero that is sharp, or has little loss, is the plasmon at 23.40 eV.", "Up to 8 eV, the mean ε₂ of the transitions between bands has a local peak of 31 at 2.4 eV. For light polarised along c, the ε₂ of the transitions between bands is already over 1 at 0.3 eV, the lowest energy that is looked at, so no onset is given. A clear window, in which it stays under 1 just above the plasmon, is looked for only where the plasmon lies under 5 eV.", "At 633 nm, depending on the polarisation, it reflects 55% along a, 56% along b and 59% along c, a contrast of 4 points.", "Between 0.5 and 5 eV, a small sphere of it in water absorbs with its most prominent peak at 0.68 eV, where its cross-section for each volume is 4.3 μm² per μm³ and ε is −0.72 + 11i for the polarisation that absorbs most. By 5 eV that cross-section has risen further, to 35. The sphere's plasmon needs ε₁ near −3.5 and a small ε₂.", "From 3.35 eV to 3.47 eV, ε₁ is negative for one polarisation and positive for another. But to count as hyperbolic it has to be larger in size than ε₂ in both, and no such range is 0.05 eV wide. Within that stretch it comes nearest at 3.46 eV, where ε is −0.35 + 27i along a, −0.09 + 23i along b and 0.52 + 30i along c."]}, "run_times": {"this_property": ["r²SCAN single point with independent-particle optics (20 atoms, 224 k-points, 112-point k-mesh for the optics, 289 bands, k·p interpolation between the k-points): 84 s on 16 vCPUs (AMD EPYC)."]}}